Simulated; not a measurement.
{"formula": "CuTi2O2(PO4)2", "space_group": "P2_1/c", "property": "surface energy and band edges", "of": {"face": "(1 0 0)", "termination": "half a plane of Cu, with O at 0.35 Å beneath it as cut"}, "method": {"name": "r²SCAN on a slab, with HSE06 for the band edges that are marked so", "program": "dft", "known_error": "Magnets with a gap are untested, and on ten faces of other crystals ionisation energies were on average 0.8 eV too low in r²SCAN and 0.4 eV off in HSE06, and up to 1.7 and 1.1 too low."}, "notes": ["The slab was started in the crystal's magnetic order, and no other was tried at the face.", "The band edges are the crystal's own, and leave out the face's states in the gap.", "The moments are sizes, for each element's outermost atoms, however deep those lie. Each is within a sphere whose radius is about 0.4 of its atom's shortest bond, so a change in that bond at the face changes the value by that alone.", "The cut leaves half of one plane on each side, and a face that ends in a whole plane can have very different values.", "The cut breaks 10.5 Cu–O (1.93 to 2.39 Å) and 7.0 Ti–O (2.02 Å) bonds per nm², for the two new faces together.", "The slab's atoms weren't shaken in DFT, so any distortion that orders the orbitals at the face may have been missed. In our tests with a U on six faces whose ions have a choice of orbitals, shaking lowered two surface energies, by 12 and 23%.", "The slab is bare and stoichiometric. A learned potential (PET-OMat) chose its cut and starting positions, from which r²SCAN relaxed it, with its middle held. A reconstruction may have been missed.", "The remaining notes are on the crystal's structure and ground state.", "r²SCAN can choose the wrong magnetic order, or give one to a crystal that really has none."], "caution": "Some of these results are doubtful; see the notes after them.", "values": {"surface_energy_J_per_m2": 0.82, "ionisation_energy_eV": 7.7, "electron_affinity_eV": 6.28, "ionisation_energy_hse06_eV": 9.22, "electron_affinity_hse06_eV": 5.25, "gap_at_face_eV": 1.09, "empty_surface_states_below_conduction_bottom_eV": 0.33, "tensile_surface_stress_averaged_over_directions_N_per_m": 2.4, "outer_atoms_move_out_from_slab_middle_A": {"Cu": -0.86}, "moment_within_spheres_of_topmost_atoms_μB": {"Cu": 0.64}, "their_moment_within_spheres_in_the_crystal_μB": {"Cu": 0.7}}, "structure": {"cell": {"a": 7.055, "b": 7.845, "c": 7.281, "beta": 119.11}, "sites": [["Cu", "2a", 0, 0, 0], ["Ti", "4e", 0.2626, 0.2184, 0.4644], ["P", "4e", 0.2502, 0.5977, 0.2521], ["O", "4e", 0.0565, 0.7122, 0.1221], ["O", "4e", 0.1843, 0.029, 0.8755], ["O", "4e", 0.2248, 0.1474, 0.2222], ["O", "4e", 0.3126, 0.0096, 0.6142], ["O", "4e", 0.4413, 0.7075, 0.4032]], "relaxed_in": "r²SCAN", "starting_structure": "a calculated one from the Materials Project", "slab": {"atoms": 90, "thickness_A": 18.5, "surface_cell": {"a": 7.28, "b": 7.84, "gamma": 90.0}}}, "ground_state": {"method": "r²SCAN", "program": "dft", "energy_above_hull_meV_per_atom": 0, "magnetic_order": "ferromagnetic", "kind_of_order_is_decided_in_this_method": false}, "notes_on_the_results": {"notes": ["Relaxing moves Cu atoms by up to 1.1 Å, so the values are of a face that has rearranged, and may no longer end as it was cut.", "The remaining notes are on the crystal's structure and ground state.", "The magnetic order is undecided, since the lowest states are too close to rank with confidence.", "The gap depends on the order: in r²SCAN and on the same k-points, another state, with opposed spins and no net moment, has a gap that is 0.16 eV wider.", "Without a U, the gap in r²SCAN of a compound with moments on an open d shell can be several times too narrow."]}, "run_times": {"this_property": ["The learned potential PET-OMat, first guess at the structure, which DFT may not use (30 atoms): 9 s on 4 vCPUs (Intel Xeon).", "The learned potential PET-OMat, screening and relaxations of candidate slabs, 4 runs: from 2.4 min (at most 96 atoms, 1 face) to 11 min (at most 96 atoms, 10 faces) on 16 vCPUs, summing to 24 min.", "r²SCAN relaxation in a fixed cell, 6 runs (spin-polarised, cell with vacuum): from 74 s (60 atoms, 9 k-points, 8 steps) to 4.3 min (150 atoms, 6 k-points, 8 steps) on 16 vCPUs (AMD EPYC), summing to 13 min.", "r²SCAN single point, 13 runs (spin-polarised): from 9 s (30 atoms, 36 k-points) to 2.9 min (150 atoms, 12 k-points, cell with vacuum) on 16 vCPUs (AMD EPYC), summing to 13 min.", "r²SCAN single point with band energies, 4 runs (spin-polarised): from 11 s (30 atoms, 3×3×3 k-mesh, bands at 1 k-point) to 6.6 min (150 atoms, 12 k-points, bands at 14 k-points, cell with vacuum) on 16 vCPUs (AMD EPYC), summing to 13 min.", "HSE06 single point with band energies (30 atoms, 3×3×3 k-mesh, bands at 1 k-point, spin-polarised): 70 s on 16 vCPUs (AMD EPYC).", "HSE06 single point, 3 runs (spin-polarised, cell with vacuum): from 2.2 min (60 atoms, 4 k-points) to 16 min (90 atoms, 6 k-points) on 16 vCPUs (AMD EPYC), summing to 24 min.", "Together these used 24 vCPU-hours.", "These runs were for 3 cuts of its faces together."]}}